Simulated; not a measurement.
{"formula": "Sr4AsPBr2", "space_group": "P2/m", "property": "refractive index and optical absorption", "method": {"name": "r²SCAN+rVV10 by independent particles, moved to HSE06's gap, without excitons, local fields, phonons or spin–orbit coupling", "program": "dft", "known_error": "In our tests on 54 crystals with direct gaps over 1.2 eV, it missed the refractive index measured below the gap by 3% on average, while Abbe numbers were about a quarter too high, and absorption near the edge was often only half the measured."}, "notes": ["The onsets share the error of HSE06's gap. In our tests on 150 semiconductors to which it gave 1 to 4 eV, HSE06 missed the measured gap by 0.3 eV on average, and was up to about 1 eV too narrow in ionic ones.", "The remaining notes are on the crystal's structure and ground state.", "The gap in r²SCAN+rVV10 is typically 20 to 30% too narrow, by our tests."], "caution": "Some of these results are doubtful; see the notes after them.", "values": {"refractive_index_at_long_wavelengths": 2.29, "electronic_permittivity": 5.23, "refractive_index_at_589_nm": 2.6, "refractive_index_at_589_nm_by_polarisation": {"perpendicular to the ab plane": 2.5, "along a": 2.63, "along b": 2.66}, "birefringence_at_long_wavelengths": 0.022, "birefringence_at_589_nm": 0.154, "abbe_number": null, "onset_of_direct_absorption_at_1_per_μm_eV": 2.27, "onset_above_band_gap_eV": 0.19, "onset_of_direct_absorption_at_10_per_μm_eV": 2.59, "direct_absorption_at_589_nm_per_μm": 0.14, "efficiency_of_an_ideal_solar_cell_0.5_μm_thick_by_direct_absorption_percent": 16.7}, "structure": {"cell": {"a": 7.774, "b": 4.487, "c": 7.767, "beta": 109.49}, "sites": [["Sr", "2m", 0.266, 0, 0.7881], ["Sr", "2n", 0.2412, 0.5, 0.2132], ["As", "1a", 0, 0, 0], ["P", "1e", 0.5, 0.5, 0], ["Br", "1f", 0, 0.5, 0.5], ["Br", "1g", 0.5, 0, 0.5]], "relaxed_in": "r²SCAN+rVV10", "starting_structure": "a calculated one from the Alexandria database"}, "ground_state": {"method": "r²SCAN+rVV10", "program": "dft", "energy_above_hull_meV_per_atom": 1, "magnetic_order": "none"}, "notes_on_the_results": {"notes": ["Every transition is moved up by 0.43 eV, which makes the least direct gap 2.08 eV, as in HSE06. That is also its band gap.", "The transition across r²SCAN+rVV10's least direct gap, at Γ, is weak: its Kane energy 2|p|²/m is 0.21 eV, as a mean over polarisations. The first transition at that point whose mean Kane energy is 1 eV or more lies 0.24 eV higher.", "Some polarisation reaches 1 per μm at 2.19 eV, and at 2.47 eV all of them do, a spread of 0.28 eV. The first polarisation lies along b and the last perpendicular to the ab plane, 90° apart.", "Up to 9 eV, the mean ε₂, smoothed by 0.1 eV, has peaks of 6.4 at 4.3 eV, 5.1 at 6.1 eV, 5.5 at 7.1 eV and 4.2 at 8.2 eV.", "Light of 589 nm lies above the direct gap, so the index there is the real part of a complex one, which we haven't tested and which can change fast with the wavelength. The mean index rises by 0.3190 from 656 to 486 nm, for an Abbe number of 5.0, which doesn't count, since the crystal absorbs at or near those wavelengths.", "Sunlight (AM1.5G) offers 12.9 mA/cm² above the band gap of 2.08 eV, of which a film 500 nm thick on a mirror, with no reflection at its front, absorbs 10.2. With only the radiative loss of a perfect absorber with that gap, a film's efficiency would be 16.7%."]}, "run_times": {"this_property": ["HSE06 single point with band energies (8 atoms, 45 k-points, bands at 9 k-points): 34 s on 16 vCPUs (Intel Xeon).", "r²SCAN+rVV10 single point with independent-particle optics (8 atoms, 80 k-points, 102 bands, k·p interpolation between the k-points): 42 s on 4 vCPUs (AMD EPYC).", "r²SCAN+rVV10 single point with independent-particle optics (8 atoms, 80 k-points, 1 k-point for the optics, 37 empty bands): 19 s on 4 vCPUs (AMD EPYC).", "Together these used 13 vCPU-minutes."]}}